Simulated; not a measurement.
{"formula": "TlSbP2S6", "space_group": "P2_1", "property": "point defect", "of": {"defect": "F on S's site", "site": ["S", "2a", 0.0897, 0.6964, 0.2291]}, "method": {"name": "r²SCAN+rVV10 supercell at one k-point, searched from several starting structures in PBEsol, corrected for its size, and set against HSE06's band edges", "program": "VASP 6.6.1, with our DFT code for the band edges and the permittivity, and pydefect 0.10.1 for the correction"}, "notes": ["Only the nearest neighbours are listed, so longer bonds may be left out. In such a compound of Tl, HSE06's gap may be too wide as well as too narrow, and the levels' depths err with it. The edges' error also passes into the formation energies of charged states, and of those with a shallow or localised carrier.", "The remaining notes are on the crystal's structure and ground state.", "The gap in r²SCAN+rVV10 is typically 20 to 30% too narrow, by our tests."], "structure": {"cell": {"a": 6.592, "b": 7.667, "c": 9.597, "beta": 91.13}, "sites": [["Tl", "2a", 0.1898, 0, 0.006], ["Sb", "2a", 0.3159, 0.7119, 0.4834], ["P", "2a", 0.1939, 0.2917, 0.3259], ["P", "2a", 0.3002, 0.5106, 0.1916], ["S", "2a", 0.0707, 0.7062, 0.7529], ["S", "2a", 0.0897, 0.6964, 0.2291], ["S", "2a", 0.1683, 0.4069, 0.5206], ["S", "2a", 0.3309, 0.4247, 0.0003], ["S", "2a", 0.4123, 0.1014, 0.3245], ["S", "2a", 0.441, 0.0863, 0.6991]], "relaxed_in": "r²SCAN+rVV10", "starting_structure": "a calculated one from the Materials Project"}, "values": {"host_band_gap_eV": 2.63, "stable_charges": [1, -1], "transition_levels": [{"charges": "+1/-1", "above_valence_band_eV": 1.59, "below_conduction_band_eV": 1.04}], "formation_energy_with_fermi_level_at_valence_band_top_eV": {"+1": -0.67, "-1": 2.52}, "formation_energy_with_fermi_level_in_mid_gap_eV": 0.65, "growth_for_these_energies": {"favours_the_defect": "most", "chemical_potentials_from_elements_at_0_K_eV": {"F": -3.53, "S": -0.53}, "in_equilibrium_with": ["elemental P", "solid Sb₂S₃ from the Materials Project", "solid TlPF₆ from the Materials Project", "solid Tl₄P₂S₆ from the Materials Project"]}}, "ground_state": {"method": "r²SCAN+rVV10", "program": "our DFT code", "energy_above_hull_meV_per_atom": 0, "magnetic_order": "none"}, "notes_on_the_results": {"notes": ["Charges from +3 to −1 were calculated, in a supercell of 60 atoms whose images lie 10.1 Å apart. There, at one mean-value k-point, away from Γ, VASP relaxed 20 defect structures with PBEsol, and then, with r²SCAN+rVV10, the best at each charge that the defect held. A relaxation stops, often at its first step in the second functional, once it is predicted to gain under 4 meV more in the first or 8 meV in the second, and that gain is counted. One that runs out of steps may have up to 50 meV left. The size correction (after Kumagai and Oba) uses a static permittivity of 13 to 24 by axis. Of three sites it is on the one that is lowest at a charge of +1, by 0.04 and 0.29 eV in PBEsol. Its other charges were started only there, and on another site its levels may differ. Of the six sites that S has, only three were calculated.", "Aligned by the mean electrostatic potential, HSE06's valence-band top lies 0.26 eV below r²SCAN+rVV10's, and its conduction-band bottom 0.22 eV above r²SCAN+rVV10's, whose gap is 2.15 eV with the supercell's settings. These values leave out spin–orbit coupling, which narrows the ground state's gap by 0.06 eV. Unless it is said below, a deep level stays put while those edges move, so its depth changes by that edge's shift.", "The level (+1/−1) takes more than one electron at once (negative U), and there the charge 0 lies 0.31 eV higher with its electron self-trapped (and its self-interaction taken out).", "At a charge of +1, it has 1 P at 1.62 Å, where S had 1 P at 2.03 Å, and lies 0.4 Å off the site. At a charge of −1, it has 1 Sb at 2.01 Å, where S had 1 P at 2.03 Å (of which 1 P is now 2.78 Å away), and lies 0.9 Å off the site.", "The following capture's numbers are only for information, and aren't settled, since one of its two states is never stable. At a charge of 0 the defect can capture a hole from the valence-band top, which frees 1.90 eV. The atoms then move, by 8.2 amu^½ Å in mass-weighted distance, and give 0.80 eV to phonons, so the emission peaks at 1.10 eV. Of that relaxation, 0.16 eV is the correction for the cell's size, mostly for the ions' polarisation beyond it. The motion and its forces are only those within the cell. By the forces that set off that motion, the phonons' mean energy is 19 meV, and so the Huang–Rhys factor is 43. That makes the band 0.29 eV wide at half its height in the cold, and 0.49 eV at 300 K. The two states' parabolas cross 0.37 eV up, which is the classical barrier to capture without light. Any error in HSE06's gap passes into these energies. This capture is at the level (+1/0), 1.90 eV above the valence-band top and 0.73 eV below the conduction-band bottom. That isn't among the levels above, since the state at a charge of 0 misses being stable by 0.31 eV where it comes nearest. In that state the electron traps itself. 49% of its orbital is on one Sb, with 15% in all on two S nearby. The Sb's 4 bonds to S, of 2.52 to 2.81 Å, change by between −0.18 and +0.65 Å. The Sb moves 0.50 Å relative to those neighbours. A bond breaks between one S and one Sb, which part from 2.57 to 3.22 Å.", "With the Fermi level at the valence-band top, the formation energy is 0.61 eV at a charge of +3, 1.54 eV at +2 and 1.23 eV at 0. By these runs those charges are never stable, and in a larger cell the defect may not keep +3 and +2.", "F₂ is taken as no richer than at 1000 K and 1 bar, and all else is at 0 K. With the Fermi level less than 0.67 eV above the valence-band top, or less than 0.11 eV below the conduction-band bottom, its energy is below zero, so it would form until it had pushed the Fermi level back."], "on_the_method": {"known_error": "Twenty donors' levels were 0.15 eV from measured ones on average, but the seven deeper than 0.1 eV were 0.4 off and the worst 1.4; formation energies were 0.5 eV off for Schottky and Frenkel pairs, nearly all in halides, and a like calculation of neutral oxygen vacancies was 0.8 eV off."}}, "run_times": {"this_property": ["Our DFT code, r²SCAN single point (20 atoms, 24 k-points): 18 s on 4 vCPUs (AMD EPYC).", "Our DFT code, r²SCAN single point (20 atoms, 80 k-points): 13 s on 16 vCPUs (AMD EPYC).", "Our DFT code, r²SCAN single point with band energies, 3 runs (20 atoms, 24 k-points): from 12 s (bands at 20 k-points) to 23 s (bands at 74 k-points) on 16 vCPUs (AMD EPYC), summing to 51 s.", "Our DFT code, HSE06 single point with band energies (20 atoms, 24 k-points, bands at 3 k-points): 1.8 min on 32 vCPUs (Intel Xeon).", "Our DFT code, r²SCAN single point with band energies (20 atoms, 36 k-points, bands at 4 k-points): 36 s on 4 vCPUs (Intel Xeon).", "Our DFT code, r²SCAN DFPT Γ-point phonons, permittivity and Born charges with their ground state (20 atoms, 36 k-points, further k-points of its own for the field's response): 67 s on 16 vCPUs (AMD EPYC).", "pydefect, finite-size charge corrections, 41 runs: 1 to 3 s each on 4 vCPUs (AMD EPYC), summing to 85 s.", "Its runs, timed or not, include those on the perfect crystal, and any on an element, but not those behind its hull of competing phases."]}}